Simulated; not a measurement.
{"film": "amorphous In–Ga–Zn oxide (In:Ga:Zn = 1:3:6)", "defect": "an oxygen vacancy", "method": "Plane-wave PAW DFT in VASP 6.6.1, with the potentials In_d, Ga_d_GW, Zn, O and H, at 450 eV, in a periodic amorphous cell of about 72 metal atoms, made self-consistent at the one k-point (¼, ¼, ¼). Each run begins with a rough one in PBEsol, which in a charged cell gives a BRMIX warning, as it starts from neutral atoms. Every run is a single point at a structure that r²SCAN relaxed in our DFT code, in a cell that a learned potential had quenched. A defect's structure is a minimum from a search about one site. It needn't be the lowest there, nor its charge the stable one. The cell has one defect for about 100 O, and a uniform background cancels any charge. Its O are matched to the perfect film's by the least movement, which also names any vacant site, and a distance from the defect is from the nearest of that site and its H. r²SCAN and LAK are meta-GGAs, and HSE06 is a screened hybrid. A hyperfine coupling, as ESR or ENDOR sees it, is between the cell's one unpaired electron and a nucleus, with the atoms at rest, scalar relativity and no spin–orbit coupling. It has an isotropic (Fermi contact) part and a dipolar one, and its principal values include both. The core's polarisation is included for O, and left out for the metals. The nuclear g-factors are 5.586 for ¹H, −0.758 for ¹⁷O, 1.231 for ¹¹⁵In, 1.344 for ⁶⁹Ga and 0.350 for ⁶⁷Zn, from PySCF's table. An atom's spin is that within its own sphere, so the atoms' spins add up to less than one, and H's small sphere holds only about 37% of a neutral H atom's. The spread is the share of the atoms over which the spin lies, by the participation ratio of their spins' sizes. The pattern's standard deviation is that in field of all the ESR lines together, resolved splittings included, from the couplings of all the cell's In, Ga and H, taken as those isotopes, over all directions, at a g of 2 and in a much greater field. It isn't one line's width, and where one nucleus gives most of it, ESR may see separate lines. In, Ga and Zn count as bonded to O within 2.65, 2.35 and 2.5 Å, and to H within 2.45, 2.2 and 2.25, and H to O within 1.3.", "film's_making": "The film is modelled by 8 cubic, periodic and stoichiometric cells of 154 atoms, with no surface and no hydrogen of their own. A learned potential cooled each from a melt, at 10 K/ps from 1,900 to 700 K, at no pressure. r²SCAN relaxed the cells to zero pressure, though a cube keeps a shear stress of about 1 GPa, and aged them: it put a vacancy (neutral, and +2) or a proton at each O, or a hydride beside each metal atom, relaxed, undid that and relaxed again, and kept any form that was over 0.04 eV lower with no O–O or metal–metal bond. A wider search can still find lower ones. A sputtered or ALD film isn't made so, and its structure may differ.", "known_errors": "Such a form is almost never the stable one, and many sites have none. Of about 2,100, 99% lay over the mean of the two neighbouring charges in HSE06, and a neutral H atom by 1.7 to 3.2 eV. In eight small radicals in r²SCAN, each element's largest principal values were on average within 3% of those of PySCF with all electrons. In another, whose spin lies in a p orbital of O, r²SCAN's isotropic part there was 50% too large, and HSE06's 4%. At a Zn with spin in its d shell, the core's term that is left out can exceed the isotropic coupling. In six defects' cells in r²SCAN, four k-points moved the largest isotropic coupling by at most 3%, though in three the gap closed, so a larger cell, which wasn't tried, might not hold the electron so. LAK's and HSE06's values are at r²SCAN's structure, and would differ at their own. No second code has repeated a film.", "lab_check": "Against the largest principal values at ten nuclei, of interstitial Zn in ZnSe, H in CaF₂, muonium in MgO and the radicals ZnH, GaO and InO, HSE06's median miss was 5%, with eight within 30%, which passes our bars of 15% and three quarters. r²SCAN's was 5%, and LAK's 6%. But the only Ga and In among them, in GaO and InO, were 46 and 68% too small in HSE06, 30 and 44% in r²SCAN, and 10 and 12% in LAK. We found no measured coupling of a vacancy, or in a film.", "series": "Hyperfine couplings: oxygen vacancies in amorphous In–Ga–Zn oxide (In:Ga:Zn = 1:3:6)", "cell": {"name": "cell 1, site 139, from a later search", "atoms_with_no_defect": "In7 Ga21 Zn42 O84", "side_Å": 12.53, "film's_density_g/cm³": 5.44}, "charge": "+1", "metals_about_the_vacant_site_in_the_perfect_film": "InGaZn", "atoms_within_4_Å_of_the_defect_or_described_below,_by_their_numbers_in_this_cell,_xyz_in_Å": "the vacant site: 0.00 0.00 0.00; In 2: -1.80 0.36 1.11; Ga 9: 1.91 1.17 -0.04; Zn 51: -0.83 -2.29 0.01; O 87: 0.87 1.77 -1.50; O 142: 1.69 1.08 1.79; O 145: 0.61 -2.38 1.17; O 125: -1.71 0.97 -1.94; O 95: 3.09 -0.19 -0.44; O 121: -2.51 -1.74 0.93; O 104: -1.08 -0.34 3.00; Zn 37: 0.13 1.21 2.98; Ga 16: -0.84 2.62 -1.68; O 81: -1.46 2.38 2.06; Zn 66: 0.37 -1.75 2.98; O 106: -0.12 -1.54 -3.35; In 6: -0.84 0.32 -3.72; O 115: -3.74 0.75 0.62; O 132: -0.57 3.89 -0.37; O 83: -1.62 -3.36 -1.35; In 4: -1.32 3.88 3.74; In 5: -3.60 -5.85 1.39", "about_this_form": ["In r²SCAN this form's highest filled level lies over the conduction edge or within 0.6 eV of it, so in a larger cell the band may take its electrons."], "electrons": "one more than O²⁻, OH⁻, H⁻ and H₂ need", "spin's_spread": {"r²SCAN": 0.044, "LAK": 0.042, "HSE06": 0.033}, "atom_with_the_most_spin_in_its_sphere": {"r²SCAN": "In 2", "LAK": "In 2", "HSE06": "In 2"}, "nuclei,_which_are_any_H_and_the_atoms_with_the_most_spin_or_contact_density": [{"nucleus": "¹¹⁵In of atom 2", "neighbours": "O at 2.03, 2.13, 2.23 and 2.26 Å; nearest metal Zn at 2.82 Å", "from_the_defect_Å": 2.15, "in_the_perfect_film": "O at 2.05, 2.13, 2.13, 2.17 and 2.19 Å; nearest metal Zn at 2.91 Å", "moved_from_there_Å": 0.1, "spin_in_s,_p_and_d": {"r²SCAN": "0.142 0.083 0.001", "LAK": "0.153 0.092 -0.003", "HSE06": "0.173 0.086 0.004"}, "isotropic_coupling_MHz": {"r²SCAN": 4469, "LAK": 4657, "HSE06": 4923}, "principal_values_MHz": {"r²SCAN": [4385, 4387, 4634], "LAK": [4565, 4567, 4840], "HSE06": [4830, 4831, 5107]}}, {"nucleus": "¹⁷O of atom 115", "neighbours_(and_how_many_O_each_metal_has)": "Zn at 1.89 Å (4 O), In at 2.03 Å (4 O), In at 2.06 Å (6 O)", "from_the_defect_Å": 3.86, "in_the_perfect_film": "Zn at 1.90 Å (4 O), In at 2.05 Å (5 O), In at 2.08 Å (6 O)", "moved_from_there_Å": 0.09, "spin_in_s,_p_and_d": {"r²SCAN": "0.004 0.038 0.000", "LAK": "0.004 0.038 0.000", "HSE06": "0.004 0.039 0.000"}, "isotropic_coupling_MHz": {"r²SCAN": -34.3, "LAK": -34.1, "HSE06": -37.7}, "principal_values_MHz": {"r²SCAN": [-26.6, -26.7, -49.7], "LAK": [-26.8, -26.8, -48.7], "HSE06": [-29.5, -29.8, -53.8]}}, {"nucleus": "¹⁷O of atom 104", "neighbours_(and_how_many_O_each_metal_has)": "Zn at 1.94 Å (4 O), Zn at 1.97 Å (5 O), Zn at 2.02 Å (4 O), In at 2.13 Å (4 O)", "from_the_defect_Å": 3.2, "in_the_perfect_film": "Zn at 1.94 Å (5 O), Zn at 1.95 Å (4 O), Zn at 2.04 Å (4 O), In at 2.13 Å (5 O)", "moved_from_there_Å": 0.09, "spin_in_s,_p_and_d": {"r²SCAN": "0.005 0.034 0.000", "LAK": "0.005 0.036 0.000", "HSE06": "0.006 0.035 0.000"}, "isotropic_coupling_MHz": {"r²SCAN": -48.7, "LAK": -48.0, "HSE06": -53.1}, "principal_values_MHz": {"r²SCAN": [-41.8, -42.0, -62.4], "LAK": [-41.2, -41.4, -61.2], "HSE06": [-45.7, -45.9, -67.8]}}, {"nucleus": "⁶⁷Zn of atom 51", "neighbours": "O at 1.85, 1.90 and 1.99 Å; nearest metal Zn at 2.95 Å", "from_the_defect_Å": 2.43, "in_the_perfect_film": "O at 1.92, 1.98, 2.04 and 2.11 Å; nearest metal In at 2.94 Å", "moved_from_there_Å": 0.45, "spin_in_s,_p_and_d": {"r²SCAN": "0.003 0.005 0.007", "LAK": "0.002 0.005 0.008", "HSE06": "0.003 0.006 0.006"}, "isotropic_coupling_MHz": {"r²SCAN": 12.9, "LAK": 7.0, "HSE06": 12.9}, "principal_values_MHz": {"r²SCAN": [10.2, 12.0, 16.5], "LAK": [3.9, 6.0, 11.2], "HSE06": [10.4, 11.8, 16.7]}}, {"nucleus": "¹¹⁵In of atom 4", "neighbours": "O at 2.09, 2.19, 2.21, 2.26, 2.32 and 2.34 Å; nearest metal Zn at 3.00 Å", "from_the_defect_Å": 5.55, "in_the_perfect_film": "O at 2.10, 2.20, 2.22, 2.26, 2.32 and 2.34 Å; nearest metal Ga at 3.03 Å", "moved_from_there_Å": 0.05, "spin_in_s,_p_and_d": {"r²SCAN": "0.007 0.003 0.001", "LAK": "0.006 0.003 0.000", "HSE06": "0.007 0.004 0.001"}, "isotropic_coupling_MHz": {"r²SCAN": 221, "LAK": 179, "HSE06": 201}, "principal_values_MHz": {"r²SCAN": [217, 217, 228], "LAK": [175, 175, 188], "HSE06": [197, 197, 210]}}, {"nucleus": "¹¹⁵In of atom 6", "neighbours": "O at 2.03, 2.05, 2.09 and 2.17 Å; nearest metal Zn at 3.01 Å", "from_the_defect_Å": 3.83, "in_the_perfect_film": "O at 2.05, 2.11, 2.12, 2.15 and 2.35 Å; nearest metal Ga at 2.90 Å", "moved_from_there_Å": 0.3, "spin_in_s,_p_and_d": {"r²SCAN": "0.006 0.002 0.000", "LAK": "0.006 0.002 0.000", "HSE06": "0.006 0.002 0.000"}, "isotropic_coupling_MHz": {"r²SCAN": 202, "LAK": 172, "HSE06": 175}, "principal_values_MHz": {"r²SCAN": [200, 200, 206], "LAK": [170, 170, 176], "HSE06": [173, 173, 180]}}, {"nucleus": "¹¹⁵In of atom 5", "neighbours": "O at 2.14, 2.17, 2.17, 2.17, 2.23 and 2.27 Å; nearest metal Zn at 3.01 Å", "from_the_defect_Å": 7.01, "in_the_perfect_film": "O at 2.17, 2.17, 2.19, 2.21, 2.21 and 2.24 Å; nearest metal Zn at 2.97 Å", "moved_from_there_Å": 0.08, "spin_in_s,_p_and_d": {"r²SCAN": "0.002 0.000 0.000", "LAK": "0.002 0.000 0.000", "HSE06": "0.002 0.000 0.000"}, "isotropic_coupling_MHz": {"r²SCAN": 75.8, "LAK": 56.4, "HSE06": 54.6}, "principal_values_MHz": {"r²SCAN": [75.1, 75.3, 76.9], "LAK": [55.8, 56.0, 57.5], "HSE06": [54.0, 54.1, 55.8]}}], "ESR_pattern's_standard_deviation_mT": {"whole": {"r²SCAN": 459.8, "LAK": 478.8, "HSE06": 506.1}, "without_the_nucleus_that_adds_most": {"r²SCAN": 32.7, "LAK": 26.9, "HSE06": 28.6}}, "run_times": ["r²SCAN single point with spin, and hyperfine couplings, in VASP (153 atoms): 1,015 s on 16 vCPUs (Intel Xeon).", "LAK single point with spin, and hyperfine couplings, in VASP (153 atoms): 2,082 s on 16 vCPUs (AMD EPYC).", "HSE06 single point with spin, and hyperfine couplings, in VASP (153 atoms): 2,985 s on 32 vCPUs (AMD EPYC)."]}